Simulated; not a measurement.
{"formula": "FrAs2", "space_group": "C2/m", "property": "relaxed structure and formation energy", "method": {"name": "r²SCAN+rVV10", "program": "dft", "known_error": "On compounds with a large volume per atom in our tests, it missed measured formation enthalpies by 0.06 eV per atom and volumes by 1.7% on average."}, "notes": ["The values with spin–orbit coupling rest on a further run, with no atom moved. All the others leave it out.", "The hull is built from a list of measured and predicted phases of these elements, in the same method. Most of those were relaxed by a learned potential and then loosely by DFT, which in a few left the potential's cell as it was.", "A label such as As1 counts that element's sites, in the structure's order.", "Our list of phases has no other structure of this formula, so none was compared.", "Nearly all the compounds of Fr from which the hull is built are copies of like elements' compounds, so a missing competing phase is likelier than usual.", "Francium has no stable isotope, so this crystal is radioactive."], "caution": "Some of these results are doubtful; see the notes after them.", "values": {"formation_energy_eV_per_atom": -0.447, "energy_above_hull_meV_per_atom": 37, "band_gap_eV": 0.61, "gap_is_direct": false, "least_direct_gap_eV": 0.95, "density_g_per_cm3": 5.96, "volume_Å3_per_atom": 34.62, "magnetic_order": "none", "formation_energy_with_spin_orbit_eV_per_atom": -0.452, "band_gap_with_spin_orbit_eV": 0.61, "least_direct_gap_with_spin_orbit_eV": 0.95, "dimensions_of_bonding": 3, "is_polar": false, "nearest_neighbours_Å": {"As–As": 2.47, "Fr–Fr": 3.75}, "neighbours": {"Fr": "2 Fr at 3.75 Å and 8 As at 3.76 to 3.89 Å [1 more As at 4.28 Å]", "As1": "3 As at 2.47 Å and 3 Fr (1 at 3.86 and 2 at 3.89 Å)", "As2": "2 As at 2.47 Å (99° apart) and 5 Fr (4 at 3.76 and 1 at 3.82 Å)"}, "lowest_mixture_of_other_formulas": [{"formula": "Fr3As7", "space_group": "P2_1/c", "share_of_atoms": 0.667, "formation_energy_eV_per_atom": -0.459, "structure_is_by_analogy": true}, {"formula": "Fr2As3", "space_group": "Fmmm", "share_of_atoms": 0.333, "formation_energy_eV_per_atom": -0.536, "structure_is_by_analogy": true}], "energy_above_that_mixture_meV_per_atom": 37}, "structure": {"cell": {"a": 14.16, "b": 3.746, "c": 8.238, "beta": 108.1}, "sites": [["Fr", "4i", 0.1657, 0, 0.2023], ["As", "4i", 0.0834, 0, 0.6076], ["As", "4i", 0.4373, 0, 0.2112]], "relaxed_in": "r²SCAN+rVV10", "before_relaxation": {"source": "a guess, made by putting other elements into another crystal's structure, with its cell estimated from like compounds, by learned potentials and a fit to DFT's volumes", "space_group": "C2/m", "cell": {"a": 13.713, "b": 3.897, "c": 8.395, "beta": 105.96}, "sites": [["Fr", "4i", 0.1602, 0, 0.2046], ["As", "4i", 0.0885, 0, 0.6111], ["As", "4i", 0.431, 0, 0.2014]]}}, "notes_on_the_results": {"notes": ["DFT reaches this structure both by itself and after a learned potential has taken the relaxation's first steps. No distortion of lower symmetry was looked for, except any that an order of spins or orbitals brings, so the crystal may be unstable against one.", "With a gap as narrow as this crystal's, r²SCAN+rVV10 can put the wrong valley lowest, as it does in Ge.", "The formation energy is relative to bcc Fr (a calculated form, as the solid has never been made) and grey As.", "The relaxed crystal is itself among the listed phases, one built by analogy with a form of RbSb₂.", "No moments survive from a start with parallel spins.", "The band gap is indirect, from a point near k = (0, 0.03, 0) to the zone-boundary point k = (1, 0, −0.5). The least direct gap lies at a point near k = (0.63, 0, 0). Here k is in the reciprocal axes of the conventional cell.", "At its size, the gap in r²SCAN+rVV10 is typically 20 to 40% too narrow, by our tests, and can be under half the real one."]}, "run_times": {"relaxation_and_ground_state": ["The learned potential PET-MAD, first guess at the structure, which DFT may not use (6 atoms): 16 s on 4 vCPUs (AMD EPYC).", "r²SCAN+rVV10 single point, 4 runs (6 atoms): from 25 s (60 k-points) to 68 s (60 k-points, spin-polarised) on 4 vCPUs (Intel Xeon), summing to 3.3 min.", "r²SCAN+rVV10 relaxation (6 atoms, 96 k-points, 10 steps): 56 s on 16 vCPUs (Intel Xeon).", "r²SCAN+rVV10 relaxation (6 atoms, 60 k-points, 5 steps): 1.7 min on 4 vCPUs (Intel Xeon).", "r²SCAN+rVV10 single point with band energies (6 atoms, 108 k-points, bands at 174 k-points): 24 s on 16 vCPUs (Intel Xeon).", "r²SCAN+rVV10 single point with band energies (6 atoms, 108 k-points, bands at 37 k-points): 35 s on 4 vCPUs (Intel Xeon).", "r²SCAN+rVV10+SOC single point with band energies (6 atoms, 60 k-points, bands at 12 k-points): 37 s on 16 vCPUs (Intel Xeon).", "Together these used 54 vCPU-minutes."]}}